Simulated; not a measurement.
{"formula": "Ba6SnNb4O18", "space_group": "R-3m", "property": "phonon spectrum", "method": {"name": "harmonic phonons by finite displacements in r²SCAN", "program": "The DFT code for the forces and phonopy 4.13 for the interpolation, with our own scripts for the force constants and sums", "known_error": "In our tests of r²SCAN on insulators without moments, the highest optical frequency at Γ, without any longitudinal shift, was typically 1.3% from the measured one (91 crystals) and the entropy at 298 K 1.2% (62), with nine in ten within about 6 and 4%, but one soft polar mode was 30% too low."}, "notes": ["The force constants are from frozen waves at 4 distinct wavevectors, on a superlattice that is at least 11 Å across.", "The LO–TO splitting is from Born charges and ε∞ found by perturbation theory with r²SCAN.", "The optical frequencies at Γ are without the shift of the longitudinal modes.", "The sums over the modes are given whether or not the crystal survives to each temperature, and leave out anharmonicity and thermal expansion.", "An instability between the calculated wavevectors could be missed, as could a weak one to a uniform strain.", "The Debye temperature is that of a Debye spectrum with the same mean frequency, and can lie far from the usual one, which rests on the sound waves.", "The dispersion's lines are in the reciprocal axes of the conventional cell, and run from Γ up to the wave that doubles the primitive cell. A point with * is interpolated, which is least sure for the lowest branches, and can make a real mode imaginary. At ζ = 0 the longitudinal modes have their shift for that direction.", "Wavevectors q are in the reciprocal axes of the conventional cell.", "The values leave out spin–orbit coupling.", "The remaining notes are on the crystal's structure and ground state.", "In a wide-gap oxide of Ti, V, Nb, Ta, Mo or W, the gap in r²SCAN is typically 0 to 15% below the measured edge of absorption, by our tests."], "values": {"has_imaginary_modes": false, "highest_frequency_cm-1": 853, "optical_frequencies_at_gamma_cm-1": [61, 61, 68, 68, 84, 94, 98, 102, 102, 104, 104, 108, 114, 114, 114, 116, 116, 130, 130, 135, 138, 138, 150, 150, 151, 153, 153, 159, 159, 163, 164, 164, 192, 209, 228, 228, 235, 235, 250, 251, 257, 257, 267, 270, 270, 276, 277, 277, 293, 293, 299, 299, 310, 340, 340, 351, 351, 394, 394, 397, 399, 399, 417, 425, 430, 433, 468, 468, 531, 531, 537, 537, 559, 559, 574, 681, 681, 691, 691, 718, 771, 778, 847, 849], "highest_longitudinal_frequency_at_gamma_cm-1": 853, "frequencies_at_zone_boundary_cm-1": {"q = (0, 0, 3/2)": [30, 30, 39, 39, 55, 75, 85, 85, 91, 91, 91, 98, 105, 108, 108, 111, 113, 113, 114, 122, 128, 128, 138, 138, 142, 150, 150, 155, 155, 160, 160, 164, 164, 164, 166, 198, 207, 231, 231, 232, 232, 248, 250, 258, 258, 262, 262, 267, 277, 277, 278, 298, 298, 307, 307, 326, 326, 358, 358, 392, 392, 396, 400, 400, 415, 418, 424, 429, 437, 468, 468, 530, 530, 538, 538, 559, 559, 681, 681, 691, 691, 702, 719, 775, 780, 847, 853], "q = (1/2, 0, 1/2)": [67, 71, 73, 77, 87, 89, 90, 94, 96, 97, 99, 100, 100, 102, 103, 104, 120, 130, 137, 142, 143, 143, 149, 156, 156, 159, 167, 167, 170, 174, 195, 197, 202, 206, 208, 212, 214, 221, 222, 245, 251, 258, 260, 260, 267, 270, 282, 284, 285, 297, 303, 322, 322, 324, 326, 339, 344, 350, 356, 357, 359, 370, 395, 398, 407, 434, 435, 438, 443, 467, 470, 519, 521, 534, 538, 559, 589, 599, 682, 692, 702, 744, 763, 770, 788, 835, 835], "q = (0, 1/2, 1)": [67, 71, 72, 77, 87, 87, 92, 95, 96, 97, 100, 100, 101, 102, 102, 104, 120, 134, 135, 137, 140, 144, 146, 154, 159, 165, 166, 170, 172, 178, 191, 195, 206, 206, 206, 212, 215, 219, 222, 248, 252, 256, 258, 262, 263, 266, 282, 287, 295, 296, 302, 310, 311, 334, 339, 340, 341, 346, 355, 357, 360, 370, 396, 398, 403, 433, 437, 439, 443, 467, 475, 519, 520, 532, 537, 560, 591, 597, 682, 692, 702, 745, 763, 769, 788, 835, 835]}, "dispersion_cm-1": {"(ζ, 0, 0)": {"ζ = 0": [0, 0, 0, 61, 68, 68, 69, 84, 94, 98, 102, 102, 104, 104, 108, 114, 114, 114, 116, 116, 130, 130, 135, 138, 150, 150, 151, 151, 153, 155, 159, 163, 164, 164, 166, 192, 209, 228, 235, 235, 250, 251, 253, 257, 265, 267, 270, 276, 277, 277, 286, 293, 293, 299, 310, 340, 340, 351, 351, 390, 394, 397, 399, 399, 406, 417, 425, 430, 433, 468, 468, 531, 537, 537, 559, 559, 574, 619, 681, 681, 691, 718, 771, 774, 778, 847, 849], "ζ = 3/4*": [50, 57, 61, 64, 73, 82, 89, 95, 96, 98, 100, 102, 104, 109, 110, 111, 114, 116, 120, 130, 134, 140, 143, 148, 150, 157, 158, 160, 161, 163, 173, 178, 182, 192, 192, 202, 211, 231, 232, 242, 246, 249, 258, 259, 265, 269, 275, 282, 286, 294, 297, 298, 305, 313, 323, 323, 329, 349, 352, 376, 383, 392, 398, 403, 406, 422, 430, 436, 440, 468, 482, 513, 525, 536, 541, 561, 584, 613, 681, 692, 703, 714, 766, 775, 785, 841, 843], "ζ = 3/2": [67, 71, 72, 77, 87, 87, 92, 95, 96, 97, 100, 100, 101, 102, 102, 104, 120, 134, 135, 137, 140, 144, 146, 154, 159, 165, 166, 170, 172, 178, 191, 195, 206, 206, 206, 212, 215, 219, 222, 248, 252, 256, 258, 262, 263, 266, 282, 287, 295, 296, 302, 310, 311, 334, 339, 340, 341, 346, 355, 357, 360, 370, 396, 398, 403, 433, 437, 439, 443, 467, 475, 519, 520, 532, 537, 560, 591, 597, 682, 692, 702, 745, 763, 769, 788, 835, 835]}, "(ζ, ζ, 0)": {"ζ = 0": [0, 0, 0, 61, 68, 68, 69, 84, 94, 98, 102, 102, 104, 104, 108, 114, 114, 114, 116, 116, 130, 130, 135, 138, 150, 150, 151, 151, 153, 155, 159, 163, 164, 164, 166, 192, 209, 228, 235, 235, 250, 251, 253, 257, 265, 267, 270, 276, 277, 277, 286, 293, 293, 299, 310, 340, 340, 351, 351, 390, 394, 397, 399, 399, 406, 417, 425, 430, 433, 468, 468, 531, 537, 537, 559, 559, 574, 619, 681, 681, 691, 718, 771, 774, 778, 847, 849], "ζ = 1/3*": [65, 72, 72, 90, 92, 93, 93, 93, 94, 96, 96, 98, 103, 105, 106, 111, 111, 114, 144, 145, 149, 150, 155, 158, 159, 164, 174, 182, 185, 187, 194, 197, 200, 207, 209, 212, 216, 221, 225, 242, 243, 249, 258, 262, 265, 280, 290, 293, 300, 308, 312, 317, 321, 330, 336, 338, 339, 342, 345, 351, 353, 360, 398, 401, 401, 434, 434, 439, 439, 473, 473, 507, 530, 530, 531, 562, 589, 598, 685, 685, 704, 765, 765, 771, 772, 831, 833], "ζ = 1/2": [67, 71, 72, 77, 87, 87, 92, 95, 96, 97, 100, 100, 101, 102, 102, 104, 120, 134, 135, 137, 140, 144, 146, 154, 159, 165, 166, 170, 172, 178, 191, 195, 206, 206, 206, 212, 215, 219, 222, 248, 252, 256, 258, 262, 263, 266, 282, 287, 295, 296, 302, 310, 311, 334, 339, 340, 341, 346, 355, 357, 360, 370, 396, 398, 403, 433, 437, 439, 443, 467, 475, 519, 520, 532, 537, 560, 591, 597, 682, 692, 702, 745, 763, 769, 788, 835, 835]}, "(0, 0, ζ)": {"ζ = 0": [0, 0, 0, 61, 61, 68, 68, 84, 94, 102, 102, 104, 104, 108, 111, 114, 114, 114, 116, 121, 130, 130, 138, 138, 145, 150, 150, 151, 153, 153, 159, 159, 163, 164, 164, 198, 209, 228, 228, 235, 235, 250, 251, 257, 257, 267, 270, 270, 277, 277, 277, 293, 293, 299, 299, 340, 340, 351, 351, 394, 394, 397, 399, 399, 412, 419, 425, 433, 433, 468, 468, 531, 531, 537, 537, 559, 559, 681, 681, 691, 691, 702, 718, 777, 778, 847, 853], "ζ = 3/4*": [17, 17, 32, 50, 50, 77, 77, 87, 91, 97, 97, 99, 107, 107, 110, 112, 114, 114, 114, 122, 129, 129, 138, 138, 142, 149, 149, 156, 156, 159, 159, 159, 164, 164, 164, 198, 208, 229, 229, 234, 234, 249, 250, 258, 258, 266, 266, 267, 277, 277, 277, 298, 298, 301, 301, 333, 333, 355, 355, 393, 393, 397, 400, 400, 413, 418, 425, 430, 436, 468, 468, 530, 530, 538, 538, 559, 559, 681, 681, 691, 691, 702, 718, 775, 779, 847, 853], "ζ = 3/2": [30, 30, 39, 39, 55, 75, 85, 85, 91, 91, 91, 98, 105, 108, 108, 111, 113, 113, 114, 122, 128, 128, 138, 138, 142, 150, 150, 155, 155, 160, 160, 164, 164, 164, 166, 198, 207, 231, 231, 232, 232, 248, 250, 258, 258, 262, 262, 267, 277, 277, 278, 298, 298, 307, 307, 326, 326, 358, 358, 392, 392, 396, 400, 400, 415, 418, 424, 429, 437, 468, 468, 530, 530, 538, 538, 559, 559, 681, 681, 691, 691, 702, 719, 775, 780, 847, 853]}}, "density_of_states": {"bin_width_cm-1": 50, "percent_of_modes": [1, 12, 14, 12, 8, 11, 9, 6, 6, 2, 4, 3, 1, 2, 2, 4, 2, 0]}, "mean_frequency_cm-1": 309, "mean_frequency_by_element_cm-1": {"Ba": 106, "Sn": 216, "Nb": 257, "O": 393}, "debye_temperature_of_the_mean_frequency_K": 592, "widest_gap_cm-1": 42, "branch_groups": [{"branches": 69, "range_cm-1": [0, 443], "kinetic_energy_percent": {"O": 54, "Ba": 26, "Nb": 16}}, {"branches": 2, "range_cm-1": [467, 483], "kinetic_energy_percent": {"O": 98}}, {"branches": 14, "range_cm-1": [507, 789], "kinetic_energy_percent": {"O": 92}}, {"branches": 2, "range_cm-1": [831, 853], "kinetic_energy_percent": {"O": 95}}], "zero_point_energy_meV_per_atom": 57.4, "vibrational_free_energy_meV_per_atom": {"50 K": 57, "100 K": 55, "200 K": 43, "298 K": 23, "600 K": -77, "1000 K": -266}, "vibrational_entropy_J_per_K_mol_atoms": {"50 K": 1.9, "100 K": 6.7, "200 K": 16.1, "298 K": 23.5, "600 K": 39.0, "1000 K": 51.2}, "isochoric_heat_capacity_J_per_K_mol_atoms": {"50 K": 4.2, "100 K": 10.1, "200 K": 16.9, "298 K": 20.2, "600 K": 23.4, "1000 K": 24.4}, "isochoric_specific_heat_at_298_K_J_per_g_K": 0.365, "mean_on_site_force_constant_N_per_m": {"Ba": 108, "Sn": 389, "Nb": 516, "O": 182}, "rms_displacement_along_one_axis_at_298_K_Å": {"Ba": 0.081, "Sn": 0.053, "Nb": 0.061, "O": 0.09}, "rms_displacement_along_one_axis_at_0_K_Å": {"Ba": 0.036, "Sn": 0.028, "Nb": 0.032, "O": 0.06}, "rms_displacement_by_axis_at_298_K_Å": {"Ba": {"c": 0.082, "perpendicular to c": 0.081}, "Sn": {"c": 0.056, "perpendicular to c": 0.052}, "Nb": {"c": 0.06, "perpendicular to c": 0.062}, "O": {"c": 0.089, "perpendicular to c": 0.09}}}, "structure": {"cell": {"a": 5.816, "c": 42.607}, "sites": [["Ba", "6c", 0, 0, 0.086], ["Ba", "6c", 0, 0, 0.1864], ["Ba", "6c", 0, 0, 0.3614], ["Sn", "3a", 0, 0, 0], ["Nb", "6c", 0, 0, 0.2762], ["Nb", "6c", 0, 0, 0.4492], ["O", "18h", 0.1635, 0.8365, 0.6944], ["O", "18h", 0.1636, 0.8364, 0.2521], ["O", "18h", 0.1634, 0.8366, 0.5313]], "relaxed_in": "r²SCAN", "starting_structure": "a calculated one from the Materials Cloud three-dimensional crystals database, as copied in the data set Massive Atomic Diversity"}, "ground_state": {"method": "r²SCAN", "program": "dft", "energy_above_hull_meV_per_atom": 0, "magnetic_order": "none"}, "notes_on_the_results": {"notes": ["The zone's boundary is listed only where a wave doubles the cell. The softest mode there has 46% of its kinetic energy on Ba, 21% on O, 21% on Nb and 12% on Sn, and moves the atoms mostly perpendicular to c."]}, "run_times": {"this_property": ["r²SCAN single point (29 atoms, 32 k-points): 23 s on 4 vCPUs (AMD EPYC).", "r²SCAN single point, 90 runs: from 11 s (29 atoms, 32 k-points) to 45 s (58 atoms, 16 k-points) on 16 vCPUs, summing to 39 min.", "r²SCAN DFPT permittivity and Born charges with their ground state (29 atoms, 32 k-points, further k-points of its own for the field's response): 41 s on 16 vCPUs (AMD EPYC).", "phonopy, phonon spectrum and thermal properties from given force constants (29 atoms): 19 s on 4 vCPUs (Intel Xeon).", "phonopy, phonon density of states from given force constants (29 atoms): 7 s on 4 vCPUs (Intel Xeon).", "phonopy, phonon dispersion from given force constants (29 atoms): 2 s on 4 vCPUs (Intel Xeon).", "Together these used 11 vCPU-hours."]}}